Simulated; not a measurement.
{"formula": "AgCu2AsS4", "space_group": "I-42m", "property": "core-level shift in X-ray photoemission", "of": {"line": "Ag 3d", "reference": "silver, in space group 225"}, "method": {"name": "r²SCAN without spin–orbit coupling, with a core electron taken out of one atom in a supercell of 64 atoms, and the valence electrons relaxed (ΔSCF). Our own script subtracts the reference crystal's result", "program": "VASP 6.6.1, with our DFT code and pydefect 0.10.1 for a charged supercell's images", "known_error": "In our tests on 31 lines of mostly covalent crystals with a gap and no oxygen or halogen, it missed the measured shifts by 0.3 eV on average, usually too high, and by about 0.9 in diamond, AlN and ZnS, while in ionic oxides most shifts were about 1 eV too high."}, "notes": ["The hole leaves the supercell charged. The screening part includes a correction of +0.16 eV for its periodic images, with the electrons' permittivity of 11.5 to 13.2 that our DFT code gives in r²SCAN.", "Counted from the valence band's top, as the known error's measurements of such crystals are too, a shift tells as much of that top as of the atom's charge. Counted from the Fermi level, as most spectra are, the line would lie higher by up to that top's real distance from the conduction band. The top is r²SCAN's, whose error differs between kinds of state, so a small shift between two crystals with unlike tops may be the functional's.", "A positive shift is a higher binding energy than the reference's. The initial-state part is from the level's depth in the ground state, and the screening part is positive where the hole is screened less well than in the reference. Satellites, vibrations and surfaces are left out.", "The level's depth is from the crystal's own cell, and the screening part from two runs of the supercell with the same settings, with the hole and without. There the hole's atom is a species of its own, and the others may have softer PAW files.", "The reference was calculated at its measured structure.", "The remaining notes are on the crystal's structure and ground state.", "r²SCAN puts Cu's and Ag's filled d levels too high, so such a compound's gap is typically 0.6 to 1.1 eV too narrow, and can close."], "structure": {"cell": {"a": 5.53, "c": 10.172}, "sites": [["Ag", "2a", 0, 0, 0], ["Cu", "4d", 0, 0.5, 0.25], ["As", "2b", 0, 0, 0.5], ["S", "8i", 0.2265, 0.2265, 0.3661]], "relaxed_in": "r²SCAN", "starting_structure": "a calculated one from the Alexandria database"}, "values": {"binding_energy_from_the_valence_band_top_eV": 367.83, "binding_energy_shift_eV": -0.47, "initial_state_part_eV": -1.14, "screening_part_eV": 0.67, "counted_from": "the valence band's top", "reference_counted_from": "the Fermi level"}, "ground_state": {"method": "r²SCAN", "program": "our DFT code", "energy_above_hull_meV_per_atom": 21, "magnetic_order": "none"}, "run_times": {"this_property": ["Our DFT code, r²SCAN DFPT permittivity and Born charges with their ground state (8 atoms, 200 k-points, further k-points of its own for the field's response): 39 s on 16 vCPUs (AMD EPYC).", "pydefect, image-charge correction: 2 s on 4 vCPUs (AMD EPYC).", "Its runs, timed or not, include those on its reference."]}}